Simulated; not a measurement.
{"formula": "C15H12FN3O", "space_group": "P2_1", "property": "band gap", "method": {"name": "HSE06, without phonons or spin–orbit coupling, but for the values that name the coupling", "program": "dft", "known_error": ""}, "notes": ["Coordinates of k are in the reciprocal axes of the conventional cell."], "structure": {"cell": {"a": 5.665, "b": 5.582, "c": 18.936, "beta": 90.02}, "sites": [["C", "2a", 0.0228, 0.0186, 0.3538], ["C", "2a", 0.0485, 0.7769, 0.9112], ["C", "2a", 0.0695, 0.9065, 0.5967], ["C", "2a", 0.0759, 0.9461, 0.8589], ["C", "2a", 0.0997, 0.6219, 0.1464], ["C", "2a", 0.1205, 0.7229, 0.6447], ["C", "2a", 0.1224, 0.3901, 0.4482], ["C", "2a", 0.1466, 0.283, 0.0418], ["C", "2a", 0.2174, 1, 0.3981], ["C", "2a", 0.2633, 0.1876, 0.4439], ["C", "2a", 0.2959, 0.6275, 0.0998], ["C", "2a", 0.322, 0.7557, 0.6939], ["C", "2a", 0.3203, 0.4555, 0.0461], ["C", "2a", 0.3855, 0.5507, 0.7423], ["C", "2a", 0.4088, 0.1166, 0.2101], ["H", "2a", 0.0119, 0.3754, 0.6834], ["H", "2a", 0.1783, 0.6354, 0.9172], ["H", "2a", 0.1836, 0.0622, 0.5955], ["H", "2a", 0.1569, 0.1478, 0.0008], ["H", "2a", 0.1647, 0.5294, 0.4859], ["H", "2a", 0.2255, 0.9486, 0.8234], ["H", "2a", 0.2304, 0.4994, 0.7734], ["H", "2a", 0.2619, 0.188, 0.2404], ["H", "2a", 0.3312, 0.844, 0.3974], ["H", "2a", 0.4284, 0.3921, 0.7106], ["H", "2a", 0.4666, 0.4585, 0.0093], ["H", "2a", 0.459, 0.2487, 0.1706], ["O", "2a", 0.4313, 0.9448, 0.696], ["N", "2a", 0.1216, 0.8048, 0.1925], ["N", "2a", 0.3203, 0.9086, 0.1726], ["N", "2a", 0.4347, 0.8151, 0.1184], ["F", "2a", 0.4517, 0.1723, 0.4869]], "relaxed_in": "r²SCAN+rVV10", "starting_structure": "a measured one from the Crystallography Open Database"}, "values": {"band_gap_eV": 3.68, "gap_type": "direct", "valence_top_at": "zone-boundary point k = (0.5, 0.5, 0)", "conduction_bottom_at": "zone-boundary point k = (0.5, 0.5, 0)", "least_direct_gap_eV": 3.68, "band_gap_with_spin_orbit_eV": 3.68}, "ground_state": {"method": "r²SCAN+rVV10", "program": "dft", "energy_above_hull_meV_per_atom": 280, "band_gap_eV": 2.9, "magnetic_order": "none"}, "notes_on_the_results": {"notes": ["The conduction bands are as low at the zone-boundary point k = (0.5, 0.5, −0.5), to within 0.01 eV.", "Spin–orbit coupling doesn't change the gap in r²SCAN on this structure, and so is taken not to change HSE06's.", "The remaining notes are on the crystal's structure and ground state.", "Its volume ends 6% smaller than in the measured structure from which it began. The calculation leaves out thermal and zero-point expansion."]}, "run_times": {"this_property": ["HSE06 single point with band energies (64 atoms, 18 k-points, bands at 6 k-points): 28 s on 32 vCPUs (AMD EPYC).", "r²SCAN single point, 2 runs (64 atoms): 11 s (16 k-points) and 23 s (64 k-points) on 16 vCPUs (AMD EPYC).", "r²SCAN single point with band energies, 2 runs (64 atoms, 16 k-points): 12 s (bands at 12 k-points) and 27 s (bands at 53 k-points) on 16 vCPUs (AMD EPYC).", "r²SCAN+SOC single point with band energies (64 atoms, 16 k-points, with a search for the band edges over many further k-points): 2.8 min on 16 vCPUs (AMD EPYC).", "Together these used 80 vCPU-minutes.", "Of these, the runs added for a study of the band edges with spin–orbit coupling (methods run: r²SCAN, r²SCAN+SOC) used 65 vCPU-minutes.", "A calculation may also rest on runs that weren't added for it."]}}